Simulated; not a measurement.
{"material": "amorphous SiO₂/largely crystalline HfO₂ with an oxide layer of 75% Mo and 25% Pa", "family": "dipole layers between amorphous silica and largely crystalline hafnia", "design": {"dopant": "Pa", "codopant": "Mo", "share": 75}, "added_cations_1e14_per_cm2": {"Mo": 5.44, "Pa": 1.81}, "method": "Learned potentials made this structure. NEP89 quenched the two films, and PET-MAD relaxed them, and then, with every mass set to 25 u, melted the middle of the stack at 5000 K, held it at 3200 K for 4.5 ps, cooled it to 1400 K in 9 ps and then to 100 K, and relaxed it. r²SCAN at 500 eV (PAW, Γ point, dipole correction) then relaxed it for up to 12 steps, towards 0.12 eV/Å. Atoms tagged 0 stayed where the potentials put them, and those tagged 2 moved as one body. The undoped stacks' and crystalline oxides' values were calculated beforehand in the DFT code, with the same PAW files. A threshold shift is the vacuum step of a blank, which is the same stack with a layer of HfO₂, less this stack's.", "check_against_measurements": "This method missed its check: for six elements, differences between mean shifts were 0.32 V off, where 0.25 was allowed and predicting no change gives 0.44. That supports a large change's direction, and not its size. The other quantities are unchecked. No measured shift was compared for Mo. No measured shift was compared for Pa.", "limits": "There is no silicon channel, gate metal or fixed charge, and the layer was put at the interface by hand. The potentials have no explicit long-range electrostatics. PET-MAD's energies favour large dipoles more than r²SCAN's do, so it probably exaggerates differences between layers. The slab's free faces can set its gap. The melt's height is fixed by an assumed volume for each oxide, which the added thickness mostly repeats.", "note": "This is one small glass. Its step scatters from glass to glass by 0.6 to 1.2 V, depending on the layer, so only the mean of many is a prediction. A state's shares are as the DFT code divides it among the atoms, and another division would give other shares.", "zero_of_the_shifts": "The blank only adds HfO₂ to HfO₂, which should shift nothing, yet its vacuum step lies 0.26 ± 0.05 V from that of the stack with no layer, for an unknown cause. So the zero of these shifts is unsure by about that much, and those from the blank were mostly more negative than the measured ones. This layer's mean shift is negative from the blank and positive from the stack with no layer, so the calculation doesn't show which way it moves a threshold.", "threshold_shift_of_all_cells_V": {"mean": -0.238, "standard_error": 0.08, "cells": 124, "mean_from_the_stack_with_no_layer": 0.026}, "r2SCAN": {"vacuum_step_hafnia_less_silica_eV": -1.483, "slab_gap_eV": 2.296, "highest_filled_state_shares": {"O": 0.94, "Si": 0.0, "Hf": 0.04, "Mo": 0.02, "Pa": 0.0}, "lowest_empty_state_shares": {"O": 0.4, "Si": 0.01, "Hf": 0.02, "Mo": 0.57, "Pa": 0.01}, "threshold_shift_V": 0.477, "largest_force_left_eV_per_angstrom": 0.119, "dopants": {"Mo": {"effective_coordination_number": 4.06, "oxygen_bond_angstrom": 1.805, "share_of_its_oxygens_on_Si": 0.25, "share_of_its_oxygens_on_Hf": 0.33}, "Pa": {"effective_coordination_number": 5.51, "oxygen_bond_angstrom": 2.162, "share_of_its_oxygens_on_Si": 0.08, "share_of_its_oxygens_on_Hf": 0.69}}, "Si_O_Si_bridges": 44, "oxygens_on_one_Si": 8, "O_O_bonds": 0}, "structure_from_the_learned_potentials": {"cell_angstrom": [10.5, 10.5, 30.0], "elements": "O Si O Si O O O O O O Si O Si O O O O Si O Si O O O Si O O Si O O O O Si Si Si O O Si O Si O O O O O O O Si Si Si O Si O Si Si O Si O O O O Si O Si Si O O O O O O Si O O Hf O O Hf Hf Hf Hf O Hf O O Hf O Hf Hf Hf Hf O Hf O O O Hf O O Hf Hf O O O O O O O O O O O Hf Hf O O O O O Hf O Hf Hf O Hf Hf O O O Hf O O O O O O O Hf O O O O O O O O O O O O Mo O O O O O O Mo O O O O O O Mo Mo O O O O Mo Mo O O Pa Pa", "tags": "0111001110100100101001000110011000001110001100011101000001111011111110112112122221121222211112211221122221221212112122212112111222211211111212111111111111111111111111111111111", "positions_angstrom": [[3.092, 1.121, 7.372], [1.306, 0.579, 12.661], [6.134, 7.506, 11.599], [5.548, 7.852, 10.131], [2.183, 6.984, 5.581], [3.866, 6.94, 7.621], [1.882, 2.164, 9.449], [0.173, 6.566, 10.339], [3.843, 0.873, 10.639], [9.058, 6.115, 8.29], [3.055, 9.921, 10.488], [5.565, 9.463, 7.214], [1.804, 0.98, 8.337], [0.013, 4.274, 8.928], [3.583, 2.873, 5.558], [0.832, 9.074, 6.219], [9.436, 2.051, 10.066], [8.568, 6.41, 6.78], [2.071, 10.084, 9.184], [7.041, 9.083, 7.775], [3.903, 4.361, 7.855], [9.438, 5.331, 12.3], [1.005, 6.893, 7.892], [4.42, 4.039, 6.341], [9.868, 6.897, 5.89], [1.185, 9.649, 16.635], [4.632, 2.791, 14.689], [9.535, 0.22, 5.211], [8.294, 2.97, 7.84], [1.953, 1.969, 12.121], [4.152, 8.733, 10.307], [8.001, 0.454, 5.744], [0.483, 0.132, 5.946], [3.167, 1.306, 5.767], [6.786, 10.088, 5.006], [8.024, 4.979, 6.157], [3.07, 5.04, 11.339], [6.804, 5.047, 12.397], [8.188, 4.428, 11.834], [7.524, 7.674, 7.022], [7.779, 2.079, 5.565], [0.487, 0.898, 7.393], [6.71, 8.706, 9.327], [1.81, 5.824, 14.418], [7.997, 10.326, 7.273], [5.934, 3.531, 6.547], [3.774, 6.914, 5.977], [9.113, 3.416, 9.201], [2.841, 2.166, 10.781], [2.056, 9.876, 11.806], [7.532, 3.424, 6.489], [4.212, 5.779, 12.199], [3.947, 5.738, 8.728], [5.308, 9.598, 5.617], [4.627, 8.132, 5.265], [0.841, 7.464, 6.368], [4.285, 0.281, 5.199], [5.212, 2.281, 13.219], [3.865, 4.156, 14.888], [10.206, 0.733, 12.296], [9.022, 1.588, 11.578], [4.343, 5.45, 5.513], [0.053, 5.944, 8.867], [5.728, 6.275, 12.588], [8.15, 4.286, 10.205], [1.585, 5.038, 11.964], [3.618, 3.552, 10.987], [5.278, 6.344, 9.501], [8.515, 2.922, 12.4], [1.712, 0.873, 5.134], [0.311, 6.06, 11.871], [7.627, 0.688, 11.585], [3.628, 3.026, 22.987], [3.624, 6.584, 20.795], [5.879, 4.295, 17.78], [8.829, 8.272, 24.942], [1.105, 8.332, 18.425], [10.126, 3.021, 24.57], [2.214, 8.274, 23.469], [4.878, 3.022, 24.572], [6.349, 10.022, 23.18], [6.662, 1.225, 19.557], [6.153, 3.125, 15.416], [8.878, 6.521, 22.984], [6.35, 8.196, 19.652], [8.828, 1.274, 24.942], [10.125, 6.521, 24.57], [10.127, 10.021, 24.571], [7.462, 1.272, 23.466], [1.235, 4.704, 19.276], [2.39, 4.826, 21.235], [3.718, 3.182, 20.945], [6.8, 1.536, 17.497], [8.878, 10.02, 22.984], [3.58, 8.274, 24.945], [6.298, 4.803, 19.847], [10.416, 1.308, 21.03], [3.579, 4.778, 24.946], [2.213, 4.775, 23.47], [2.828, 5.405, 16.092], [4.318, 6.603, 16.599], [0.77, 4.772, 24.992], [3.579, 1.275, 24.944], [8.829, 4.773, 24.943], [1.1, 6.524, 23.181], [1.752, 4.511, 17.369], [8.879, 3.022, 22.984], [6.022, 8.271, 24.99], [7.785, 1.356, 21.256], [6.351, 3.021, 23.181], [7.817, 8.206, 21.328], [4.877, 10.021, 24.571], [1.361, 1.36, 19.34], [10.311, 7.966, 20.182], [6.021, 1.271, 24.993], [2.402, 9.734, 19.218], [1.1, 3.022, 23.183], [1.1, 10.024, 23.182], [7.464, 4.772, 23.466], [2.689, 8.401, 14.243], [2.212, 1.273, 23.47], [9.066, 6.458, 20.797], [10.254, 4.823, 20.878], [7.462, 8.272, 23.467], [3.572, 9.822, 20.859], [7.785, 3.192, 19.237], [3.79, 9.696, 16.276], [3.628, 10.023, 22.986], [4.876, 6.521, 24.57], [6.349, 6.521, 23.179], [3.629, 6.525, 22.986], [7.72, 4.736, 21.349], [1.588, 7.245, 16.492], [0.771, 8.272, 24.994], [5.213, 10.47, 19.923], [2.673, 1.24, 21.184], [9.188, 3.061, 20.738], [4.876, 4.878, 21.25], [9.57, 8.115, 17.415], [0.771, 1.271, 24.994], [7.366, 6.561, 16.671], [6.021, 4.771, 24.992], [9.326, 0.532, 16.443], [2.153, 6.671, 19.25], [5.121, 6.462, 19.368], [2.818, 5.709, 9.862], [7.596, 9.061, 15.532], [5.891, 8.681, 17.768], [10.037, 5.824, 18.487], [2.459, 0.287, 15.982], [9.828, 6.223, 15.47], [1.564, 0.489, 14.269], [8.565, 4.124, 16.762], [0.537, 7.33, 12.827], [2.123, 1.373, 17.367], [7.423, 0.975, 14.369], [7.004, 3.23, 16.989], [5.386, 2.768, 19.98], [7.736, 9.923, 19.357], [3.832, 1.573, 15.32], [5.549, 9.891, 13.308], [0.016, 10.272, 18.946], [2.415, 8.224, 21.432], [1.278, 7.534, 14.589], [9.022, 6.065, 16.958], [10.273, 8.855, 14.667], [7.608, 6.482, 19.42], [4.91, 8.239, 21.064], [2.564, 3.086, 19.366], [9.253, 9.392, 16.061], [6.417, 0.834, 13.038], [0.05, 2.924, 19.167], [5.731, 6.839, 14.096], [9.386, 9.935, 20.711], [5.576, 8.017, 15.889]]}, "structure_after_r2SCAN": {"cell_angstrom": [10.5, 10.5, 30.0], "elements": "O Si O Si O O O O O O Si O Si O O O O Si O Si O O O Si O O Si O O O O Si Si Si O O Si O Si O O O O O O O Si Si Si O Si O Si Si O Si O O O O Si O Si Si O O O O O O Si O O Hf O O Hf Hf Hf Hf O Hf O O Hf O Hf Hf Hf Hf O Hf O O O Hf O O Hf Hf O O O O O O O O O O O Hf Hf O O O O O Hf O Hf Hf O Hf Hf O O O Hf O O O O O O O Hf O O O O O O O O O O O O Mo O O O O O O Mo O O O O O O Mo Mo O O O O Mo Mo O O Pa Pa", "tags": "0111001110100100101001000110011000001110001100011101000001111011111110112112122221121222211112211221122221221212112122212112111222211211111212111111111111111111111111111111111", "positions_angstrom": [[3.092, 1.121, 7.372], [1.329, 0.415, 12.556], [6.175, 7.392, 11.54], [5.59, 7.785, 10.086], [2.183, 6.984, 5.581], [3.866, 6.94, 7.621], [1.875, 2.119, 9.488], [0.188, 6.478, 10.361], [3.873, 0.782, 10.553], [9.058, 6.115, 8.29], [3.086, 9.835, 10.387], [5.565, 9.463, 7.214], [1.804, 0.98, 8.337], [0.051, 4.255, 8.848], [3.583, 2.873, 5.558], [0.832, 9.074, 6.219], [9.481, 1.989, 9.967], [8.568, 6.41, 6.78], [2.081, 10.039, 9.11], [7.041, 9.083, 7.775], [3.903, 4.361, 7.855], [9.477, 5.232, 12.33], [1.005, 6.893, 7.892], [4.42, 4.039, 6.341], [9.868, 6.897, 5.89], [1.134, 8.926, 16.244], [4.612, 2.349, 14.536], [9.535, 0.22, 5.211], [8.294, 2.97, 7.84], [2.057, 1.812, 12.147], [4.187, 8.649, 10.237], [8.001, 0.454, 5.744], [0.483, 0.132, 5.946], [3.167, 1.306, 5.767], [6.786, 10.088, 5.006], [8.024, 4.979, 6.157], [3.092, 4.94, 11.327], [6.829, 4.886, 12.3], [8.256, 4.321, 11.799], [7.524, 7.674, 7.022], [7.779, 2.079, 5.565], [0.487, 0.898, 7.393], [6.736, 8.684, 9.323], [1.917, 5.764, 14.362], [7.997, 10.326, 7.273], [5.934, 3.531, 6.547], [3.774, 6.914, 5.977], [9.17, 3.386, 9.153], [2.889, 2.071, 10.78], [2.105, 9.737, 11.707], [7.532, 3.424, 6.489], [4.244, 5.682, 12.172], [3.947, 5.738, 8.728], [5.308, 9.598, 5.617], [4.627, 8.132, 5.265], [0.841, 7.464, 6.368], [4.285, 0.281, 5.199], [5.295, 1.843, 13.118], [3.787, 3.69, 14.634], [10.263, 0.614, 12.128], [9.072, 1.477, 11.458], [4.343, 5.45, 5.513], [0.056, 5.928, 8.859], [5.784, 6.127, 12.488], [8.247, 4.254, 10.177], [1.604, 4.903, 11.937], [3.661, 3.459, 10.977], [5.322, 6.287, 9.445], [8.56, 2.788, 12.305], [1.712, 0.873, 5.134], [0.355, 5.962, 11.894], [7.721, 0.509, 11.482], [3.656, 2.293, 22.818], [3.636, 5.859, 20.652], [5.84, 3.672, 17.695], [8.857, 7.54, 24.773], [1.134, 7.632, 18.342], [10.154, 2.288, 24.401], [2.242, 7.541, 23.3], [4.906, 2.289, 24.402], [6.377, 9.289, 23.011], [6.662, 0.526, 19.334], [6.056, 2.644, 15.355], [8.906, 5.788, 22.815], [6.365, 7.441, 19.535], [8.857, 0.542, 24.773], [10.154, 5.788, 24.401], [10.155, 9.288, 24.402], [7.491, 0.539, 23.297], [1.278, 3.985, 19.077], [2.414, 4.072, 21.048], [3.728, 2.441, 20.77], [6.758, 0.918, 17.302], [8.906, 9.288, 22.816], [3.608, 7.542, 24.776], [6.307, 4.076, 19.724], [10.445, 0.594, 20.849], [3.607, 4.046, 24.777], [2.241, 4.042, 23.301], [2.869, 4.977, 15.928], [4.437, 6.103, 16.347], [0.798, 4.039, 24.823], [3.607, 0.542, 24.775], [8.857, 4.041, 24.774], [1.129, 5.791, 23.012], [1.886, 3.94, 17.208], [8.908, 2.289, 22.814], [6.05, 7.538, 24.821], [7.835, 0.617, 21.033], [6.379, 2.288, 23.012], [7.848, 7.502, 21.15], [4.905, 9.288, 24.402], [1.343, 0.646, 19.22], [10.337, 7.303, 20.129], [6.05, 0.539, 24.824], [2.434, 9.081, 19.044], [1.128, 2.289, 23.014], [1.128, 9.291, 23.013], [7.492, 4.039, 23.297], [2.68, 8.37, 14.266], [2.241, 0.54, 23.301], [9.127, 5.726, 20.603], [10.283, 4.093, 20.734], [7.491, 7.54, 23.298], [3.592, 9.121, 20.704], [7.804, 2.498, 19.037], [3.846, 9.281, 16.258], [3.656, 9.29, 22.817], [4.905, 5.788, 24.401], [6.378, 5.789, 23.01], [3.657, 5.792, 22.817], [7.759, 4.009, 21.181], [1.696, 6.694, 16.548], [0.799, 7.539, 24.825], [5.233, 9.848, 19.877], [2.67, 0.523, 21.043], [9.215, 2.357, 20.563], [4.883, 4.142, 21.11], [9.638, 7.522, 17.359], [0.799, 0.538, 24.825], [7.432, 6.192, 16.492], [6.05, 4.038, 24.823], [9.541, 0.154, 16.436], [2.154, 5.963, 19.163], [5.144, 5.747, 19.256], [2.846, 5.672, 9.88], [7.588, 8.835, 15.845], [5.76, 8.085, 17.772], [10.057, 5.197, 18.415], [2.508, -0.218, 15.734], [9.904, 5.625, 15.447], [1.458, 0.21, 14.161], [8.501, 3.624, 16.641], [0.643, 7.213, 12.86], [1.935, 0.656, 17.136], [7.703, 0.79, 14.292], [6.996, 2.65, 16.894], [5.423, 2.071, 19.836], [7.75, 9.227, 19.157], [3.8, 1.096, 15.135], [5.877, 9.543, 13.42], [0.025, 9.543, 18.799], [2.447, 7.512, 21.267], [1.298, 7.441, 14.676], [9.021, 5.555, 16.879], [9.983, 8.393, 14.576], [7.639, 5.756, 19.236], [4.926, 7.538, 20.915], [2.587, 2.318, 19.167], [9.332, 9.006, 16.14], [6.634, 0.521, 13.026], [0.06, 2.236, 18.987], [5.864, 6.65, 14.006], [9.331, 9.239, 20.54], [5.624, 7.665, 15.824]]}, "run_times": ["melt and quench of 2 cells with the learned potential PET-MAD, 64 runs (175 atoms): 2,319 to 5,600 s each on 4 vCPUs (AMD EPYC, Intel Xeon).", "r²SCAN relaxation, 127 runs (175 atoms): 278 to 2,631 s each on 16 vCPUs (AMD EPYC, Intel Xeon).", "HSE06 single point, 4 runs (175 atoms): 526 to 1,227 s each on 16 vCPUs (AMD EPYC, Intel Xeon)."]}